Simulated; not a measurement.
{"formula": "Tb2BiO2", "space_group": "I4/mmm", "property": "surface energy and work function", "of": {"face": "(0 0 1)", "termination": "half a plane of Bi, with Tb at 2.27 Å beneath it as cut"}, "method": {"name": "r²SCAN on a slab", "program": "our DFT code", "known_error": "In our r²SCAN tests, work functions were 0.2 eV too low on average and up to 0.7 (37 faces of 16 crystals), and five elements' mean surface energies within 21% of measurement; compounds' are untested."}, "notes": ["The surface stress is rough: in our test on one face of a metal, it went from 0.8 to 1.9 N/m with the mesh and the thickness.", "The cut leaves half of one plane on each side, and a face that ends in a whole plane can have very different values.", "The cut breaks 26.6 Tb–Bi (3.56 Å) bonds per nm², for the two new faces together.", "The slab is bare and stoichiometric. A learned potential (PET-OMat) chose its cut and starting positions, from which r²SCAN relaxed it. A reconstruction may have been missed, and no other thickness was tried.", "The values leave out spin–orbit coupling.", "The remaining notes are on the crystal's structure and ground state.", "Tb is calculated as trivalent, with its 4f electrons held in the core, so their moment and levels are left out. Its PAW file is pslibrary's, regenerated with an added f projector that was set by agreement with VASP.", "The ground state's values with spin–orbit coupling are our DFT code's without it, plus the changes that VASP finds in r²SCAN, since our DFT code can't add it with our PAW files that hold 4f electrons in the core."], "caution": "Some of these results are doubtful; see the notes after them.", "values": {"surface_energy_J_per_m2": 1.04, "work_function_eV": 5.35, "tensile_surface_stress_averaged_over_directions_N_per_m": -0.1, "outer_atoms_move_out_from_slab_middle_A": {"Bi": -0.05}}, "structure": {"cell": {"a": 3.879, "c": 13.531}, "sites": [["Tb", "4e", 0, 0, 0.3324], ["Bi", "2a", 0, 0, 0], ["O", "4d", 0, 0.5, 0.25]], "relaxed_in": "r²SCAN", "starting_structure": "a calculated one from the Materials Project", "slab": {"atoms": 20, "thickness_A": 13.5, "surface_cell": {"a": 3.88, "b": 7.76, "gamma": 90.0}}}, "ground_state": {"method": "r²SCAN", "program": "our DFT code", "energy_above_hull_meV_per_atom": 0, "magnetic_order_without_4f_moments": "none"}, "notes_on_the_results": {"notes": ["The final run, on a finer mesh than the relaxation's, leaves forces of up to 0.09 eV/Å, so the moves are rough.", "Another cut of this face gives 1.33 J/m², as the mean of its two sides."]}, "run_times": {"this_property": ["The learned potential PET-OMat, first guess at the structure, which DFT may not use (5 atoms): 7 s on 4 vCPUs (AMD EPYC).", "The learned potential PET-OMat, screening and relaxations of candidate slabs, 3 runs (at most 112 atoms): from 30 s (1 face) to 2.8 min (12 faces) on 16 vCPUs, summing to 3.9 min.", "Our DFT code, r²SCAN relaxation in a fixed cell, 4 runs (cell with vacuum): from 27 s (20 atoms, 50 k-points, 6 steps) to 1.8 min (25 atoms, 40 k-points, 7 steps) on 16 vCPUs (Intel Xeon), summing to 4.3 min.", "Our DFT code, r²SCAN single point, 6 runs: from 34 s (20 atoms, 98 k-points, cell with vacuum) to 89 s (40 atoms, 56 k-points, cell with vacuum) on 16 vCPUs (Intel Xeon), summing to 5.5 min.", "Our DFT code, r²SCAN single point (5 atoms, 1,932 k-points): 2.0 min on 4 vCPUs (Intel Xeon).", "Together these used 3.8 vCPU-hours.", "These runs were for 4 cuts of its faces together."]}}